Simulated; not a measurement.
{"formula": "NaTlO2", "space_group": "R-3m", "property": "electric field gradients and quadrupole couplings", "method": {"name": "r²SCAN", "program": "dft", "known_error": "In our tests on 74 crystals, 83 quadrupole couplings of various elements lay typically 10% from the measured ones, and within 25% four times in five, though small ones can be far off."}, "notes": ["The gradients are for atoms at rest. Vzz is the tensor's principal value of largest size. A coupling is the size of eQVzz/h, for the isotope's tabulated quadrupole moment Q (Stone, IAEA, INDC(NDS)-0833, 2021).", "Spin–orbit coupling is left out, which can move the gradients at and beside Tl. In our tests it moved some heavy elements' by next to nothing, and Bi's in Bi₂Se₃ by over half.", "We haven't compared a gradient at Tl with measurement, so the known error doesn't cover it."], "structure": {"cell": {"a": 3.366, "c": 16.42}, "sites": [["Na", "3a", 0, 0, 0], ["Tl", "3b", 0, 0, 0.5], ["O", "6c", 0, 0, 0.242]], "relaxed_in": "r²SCAN", "starting_structure": "a calculated one from the Materials Project"}, "values": {"sites": {"Na": {"Vzz_1e21_V_per_m2": -0.04, "asymmetry": 0.0, "Vzz_axis": "along c", "isotope": "23Na", "quadrupole_coupling_size_MHz": 0.102, "highest_NQR_line_MHz": 0.051}, "Tl": {"Vzz_1e21_V_per_m2": 7.46, "asymmetry": 0.0}, "O": {"Vzz_1e21_V_per_m2": -2.51, "asymmetry": 0.0, "isotope": "17O", "quadrupole_coupling_size_MHz": 1.55, "highest_NQR_line_MHz": 0.466}}}, "ground_state": {"method": "r²SCAN", "program": "dft", "energy_above_hull_meV_per_atom": 0, "magnetic_order": "none"}, "notes_on_the_results": {"notes": ["The remaining notes are on the crystal's structure and ground state.", "At its size, the gap in r²SCAN is typically 20 to 40% too narrow, by our tests, and can be under half the real one."]}, "run_times": {"this_property": ["r²SCAN single point with electric field gradients (4 atoms, 864 k-points): 4 s on 4 vCPUs (AMD EPYC)."]}}